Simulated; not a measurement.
{"series": "A molecule breaks one of a surface atom's bonds (the proton's relay: none; the surface: Si(100)-(2×1), with one Cl on each dimer atom; the site: 1; the bond: to *Ge (a back bond); the atom's end groups: Cl; the atom's bonds to the solid: 3; the atom's replaced neighbours: 1 Ge)", "what_changes": "the etchant", "about": "These values are gathered from the members' own records, and the series may have further members that aren't given here. A pair of members is compared in the methods that have both. The methods disagree on it if two put it in opposite orders, each by more than any stated margin, and it's otherwise too close to tell if one is within that margin. Signs are counted likewise. A percentage is null where the mean size is within the margin. Agreement between methods doesn't show that they're right.", "quantities": [{"quantity": "the adsorption energy, in eV", "methods_and_checks": [{"for": ["Cl₂"], "about": "Plane-wave PAW DFT on slabs in VASP 6.6.1, with no zero-point terms. A learned potential proposed the structures, r²SCAN+rVV10 converged them, and any other method is a single point on those. Where 17 saddles from the same search were set against experiments, mostly for small molecules on silicon and metals, r²SCAN+rVV10's energy from the gas was off by 0.38 eV on average (70% of their mean size), and too low in 16. Against seven measured activation energies of eliminations from silanes, halodisilanes and germanes in the gas, r²SCAN+rVV10 with zero-point terms was off by 0.18 eV on average (8%), and missed our mark on the changes between like reactions (0.28 eV off, or about 100% of their mean size). On those molecules ωB97M-V (7%) and CCSD(T) (5%) met our marks. The highest step of one atom's removal didn't predict the measured activation energies of eight whole etches of Si and SiO₂, and missed our mark. Three of those, all by halogens or their atoms, had a stage for which no path to a stable product was found, and the other five were off by 0.8 eV on average (about 80%). These checks, and any counts of repeated searches, are from calculations in our DFT code, another code. The quickest 26 of 28 steps that were searched afresh in both codes had the same sort of outcome, though in one a search found only a part of the path. Their r²SCAN+rVV10 barriers and other energies differed by a mean 0.018 eV (under 2%), and by at most 0.05 eV but for two reaction energies (0.13 and 0.28 eV), whose searches probably found different products. The other 2 weren't compared. RPBE has no dispersion term, so can put a state that dispersion binds, as it does a large adsorbed molecule, far too high. The methods' agreement is therefore also counted without it."}, {"for": ["HCl"], "about": "Plane-wave PAW DFT on slabs in VASP 6.6.1, with no zero-point terms. A learned potential proposed the structures, r²SCAN+rVV10 converged them, and any other method is a single point on those. Where 17 saddles from the same search were set against experiments, mostly for small molecules on silicon and metals, r²SCAN+rVV10's energy from the gas was off by 0.38 eV on average (70% of their mean size), and too low in 16. Against seven measured activation energies of eliminations from silanes, halodisilanes and germanes in the gas, r²SCAN+rVV10 with zero-point terms was off by 0.18 eV on average (8%), and missed our mark on the changes between like reactions (0.28 eV off, or about 100% of their mean size). On those molecules ωB97M-V (7%) and CCSD(T) (5%) met our marks. The highest step of one atom's removal didn't predict the measured activation energies of eight whole etches of Si and SiO₂, and missed our mark. Three of those, all by halogens or their atoms, had a stage for which no path to a stable product was found, and the other five were off by 0.8 eV on average (about 80%). These checks, and any counts of repeated searches, are from calculations in our DFT code, another code. The quickest 26 of 28 steps that were searched afresh in both codes had the same sort of outcome, though in one a search found only a part of the path. Their r²SCAN+rVV10 barriers and other energies differed by a mean 0.018 eV (under 2%), and by at most 0.05 eV but for two reaction energies (0.13 and 0.28 eV), whose searches probably found different products. The other 2 weren't compared. RPBE has no dispersion term, so can put a state that dispersion binds, as it does a large adsorbed molecule, far too high. The methods' agreement is therefore also counted without it. A value “on a cluster” is a hybrid's on the slab, corrected to the named method on a cluster that is cut from it, and so isn't independent of that hybrid's."}], "members": [{"member": "Cl₂", "note": "Its own record lists a doubt. A search for the etchant's first reaction there has a record of its own.", "r²SCAN+rVV10": -0.19, "HSE06-D3(BJ)": -0.19, "rev-vdW-DF2": -0.17, "RPBE": 0.11}, {"member": "HCl", "r²SCAN+rVV10": -0.17, "HSE06-D3(BJ)": -0.16, "rev-vdW-DF2": -0.15, "RPBE": 0.07, "ωB97M-V on a cluster": -0.14}], "agreement": {"margin": 0.03, "all methods but RPBE and ωB97M-V on a cluster": {"on_each_member's_sign": {"agree": 2, "disagree": 0}, "on_each_pair's_order": {"agree": 0, "disagree": 0, "too_close_to_tell": 1}}, "all methods": {"on_each_member's_sign": {"agree": 0, "disagree": 2}, "on_each_pair's_order": {"agree": 0, "disagree": 0, "too_close_to_tell": 1}}, "HSE06-D3(BJ) against r²SCAN+rVV10": {"on_each_member's_sign": {"agree": 2, "disagree": 0}, "on_each_pair's_order": {"agree": 0, "disagree": 0, "too_close_to_tell": 1}, "mean_difference": 0.005, "mean_absolute_difference_as_percent_of_the_mean_size": 2.8, "mean_absolute_difference_in_changes_between_members_as_percent_of_their_mean_size": null}, "rev-vdW-DF2 against r²SCAN+rVV10": {"on_each_member's_sign": {"agree": 2, "disagree": 0}, "on_each_pair's_order": {"agree": 0, "disagree": 0, "too_close_to_tell": 1}, "mean_difference": 0.02, "mean_absolute_difference_as_percent_of_the_mean_size": 11.1, "mean_absolute_difference_in_changes_between_members_as_percent_of_their_mean_size": null}, "RPBE against r²SCAN+rVV10": {"on_each_member's_sign": {"agree": 0, "disagree": 2}, "on_each_pair's_order": {"agree": 0, "disagree": 0, "too_close_to_tell": 1}, "mean_difference": 0.27, "mean_absolute_difference_as_percent_of_the_mean_size": 150.0, "mean_absolute_difference_in_changes_between_members_as_percent_of_their_mean_size": null}}}, {"quantity": "the reaction energy, in eV", "methods_and_checks": [{"for": ["Cl₂"], "about": "Plane-wave PAW DFT on slabs in VASP 6.6.1, with no zero-point terms. A learned potential proposed the structures, r²SCAN+rVV10 converged them, and any other method is a single point on those. Where 17 saddles from the same search were set against experiments, mostly for small molecules on silicon and metals, r²SCAN+rVV10's energy from the gas was off by 0.38 eV on average (70% of their mean size), and too low in 16. Against seven measured activation energies of eliminations from silanes, halodisilanes and germanes in the gas, r²SCAN+rVV10 with zero-point terms was off by 0.18 eV on average (8%), and missed our mark on the changes between like reactions (0.28 eV off, or about 100% of their mean size). On those molecules ωB97M-V (7%) and CCSD(T) (5%) met our marks. The highest step of one atom's removal didn't predict the measured activation energies of eight whole etches of Si and SiO₂, and missed our mark. Three of those, all by halogens or their atoms, had a stage for which no path to a stable product was found, and the other five were off by 0.8 eV on average (about 80%). These checks, and any counts of repeated searches, are from calculations in our DFT code, another code. The quickest 26 of 28 steps that were searched afresh in both codes had the same sort of outcome, though in one a search found only a part of the path. Their r²SCAN+rVV10 barriers and other energies differed by a mean 0.018 eV (under 2%), and by at most 0.05 eV but for two reaction energies (0.13 and 0.28 eV), whose searches probably found different products. The other 2 weren't compared. RPBE has no dispersion term, so can put a state that dispersion binds, as it does a large adsorbed molecule, far too high. The methods' agreement is therefore also counted without it."}, {"for": ["HCl"], "about": "Plane-wave PAW DFT on slabs in VASP 6.6.1, with no zero-point terms. A learned potential proposed the structures, r²SCAN+rVV10 converged them, and any other method is a single point on those. Where 17 saddles from the same search were set against experiments, mostly for small molecules on silicon and metals, r²SCAN+rVV10's energy from the gas was off by 0.38 eV on average (70% of their mean size), and too low in 16. Against seven measured activation energies of eliminations from silanes, halodisilanes and germanes in the gas, r²SCAN+rVV10 with zero-point terms was off by 0.18 eV on average (8%), and missed our mark on the changes between like reactions (0.28 eV off, or about 100% of their mean size). On those molecules ωB97M-V (7%) and CCSD(T) (5%) met our marks. The highest step of one atom's removal didn't predict the measured activation energies of eight whole etches of Si and SiO₂, and missed our mark. Three of those, all by halogens or their atoms, had a stage for which no path to a stable product was found, and the other five were off by 0.8 eV on average (about 80%). These checks, and any counts of repeated searches, are from calculations in our DFT code, another code. The quickest 26 of 28 steps that were searched afresh in both codes had the same sort of outcome, though in one a search found only a part of the path. Their r²SCAN+rVV10 barriers and other energies differed by a mean 0.018 eV (under 2%), and by at most 0.05 eV but for two reaction energies (0.13 and 0.28 eV), whose searches probably found different products. The other 2 weren't compared. RPBE has no dispersion term, so can put a state that dispersion binds, as it does a large adsorbed molecule, far too high. The methods' agreement is therefore also counted without it. A value “on a cluster” is a hybrid's on the slab, corrected to the named method on a cluster that is cut from it, and so isn't independent of that hybrid's."}], "members": [{"member": "Cl₂", "note": "Its own record lists a doubt. A search for the etchant's first reaction there has a record of its own.", "r²SCAN+rVV10": -1.37, "HSE06-D3(BJ)": -1.23, "rev-vdW-DF2": -1.31, "RPBE": 0.12}, {"member": "HCl", "r²SCAN+rVV10": 0.29, "HSE06-D3(BJ)": 0.36, "rev-vdW-DF2": 0.28, "RPBE": 1.1, "ωB97M-V on a cluster": 0.3}], "agreement": {"margin": 0.03, "all methods but RPBE and ωB97M-V on a cluster": {"on_each_member's_sign": {"agree": 2, "disagree": 0}, "on_each_pair's_order": {"agree": 1, "disagree": 0}}, "all methods": {"on_each_member's_sign": {"agree": 1, "disagree": 1}, "on_each_pair's_order": {"agree": 1, "disagree": 0}}, "HSE06-D3(BJ) against r²SCAN+rVV10": {"on_each_member's_sign": {"agree": 2, "disagree": 0}, "on_each_pair's_order": {"agree": 1, "disagree": 0}, "mean_difference": 0.105, "mean_absolute_difference_as_percent_of_the_mean_size": 12.7, "mean_absolute_difference_in_changes_between_members_as_percent_of_their_mean_size": 4.2}, "rev-vdW-DF2 against r²SCAN+rVV10": {"on_each_member's_sign": {"agree": 2, "disagree": 0}, "on_each_pair's_order": {"agree": 1, "disagree": 0}, "mean_difference": 0.025, "mean_absolute_difference_as_percent_of_the_mean_size": 4.2, "mean_absolute_difference_in_changes_between_members_as_percent_of_their_mean_size": 4.2}, "RPBE against r²SCAN+rVV10": {"on_each_member's_sign": {"agree": 1, "disagree": 1}, "on_each_pair's_order": {"agree": 1, "disagree": 0}, "mean_difference": 1.15, "mean_absolute_difference_as_percent_of_the_mean_size": 138.6, "mean_absolute_difference_in_changes_between_members_as_percent_of_their_mean_size": 41.0}}}]}